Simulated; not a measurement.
{"formula": "Ba2BiO4", "space_group": "P1", "property": "point defect", "of": {"defect": "interstitial H"}, "method": {"name": "HSE06 supercell at one k-point, with the atoms held where r²SCAN left them after a search in PBEsol, and corrected for its size", "program": "VASP 6.6.1, with our DFT code for the band gap and the permittivities, and pydefect 0.10.1 for the correction", "known_error": "This sort of defect wasn't checked systematically, but donors' levels deeper than 0.1 eV were 0.3 eV from measured ones on average, and anion vacancies' 0.5 eV."}, "notes": ["Charges from +1 to −1 were calculated, in a supercell of 112 atoms whose images lie 12.4 Å apart. There, at one mean-value k-point, away from Γ, VASP relaxed eleven defect structures with PBEsol, and then, with r²SCAN, the best at each charge that the defect held. A relaxation stops, often at its first step in the second functional, once it is predicted to gain under 4 meV more in the first or 8 meV in the second, and that gain is counted. One that runs out of steps may have up to 50 meV left. The size correction (after Kumagai and Oba) uses a static permittivity of 20 to 31 by axis.", "Only its likeliest places were calculated, so a lower one may have been missed. Only the nearest neighbours are listed, so longer bonds may be left out."], "caution": "Some of these results are doubtful; see the notes after them.", "values": {"host_band_gap_eV": 0.66, "stable_charges": null, "transition_levels": [{"charges": "+1/-1", "above_valence_band_eV": null, "below_conduction_band_eV": null}]}, "structure": {"cell": {"a": 6.223, "b": 6.202, "c": 14.113, "alpha": 102.58, "beta": 102.72, "gamma": 90.15}, "sites": [["Ba", "1a", 0, 0, 0], ["Ba", "1a", 0.0765, 0.5949, 0.2049], ["Ba", "1a", 0.2571, 0.7192, 0.4988], ["Ba", "1a", 0.3608, 0.33, 0.7046], ["Ba", "1a", 0.4715, 0.4784, 0.9981], ["Ba", "1a", 0.6008, 0.0655, 0.2035], ["Ba", "1a", 0.7262, 0.2461, 0.4979], ["Ba", "1a", 0.8286, 0.8477, 0.7054], ["Bi", "1a", 0.1631, 0.1576, 0.3516], ["Bi", "1a", 0.413, 0.9102, 0.8515], ["Bi", "1a", 0.6667, 0.6575, 0.3515], ["Bi", "1a", 0.916, 0.408, 0.8518], ["O", "1a", 0.0535, 0.4441, 0.023], ["O", "1a", 0.0491, 0.0437, 0.1922], ["O", "1a", 0.1678, 0.1463, 0.8376], ["O", "1a", 0.1688, 0.6629, 0.84], ["O", "1a", 0.2688, 0.275, 0.5112], ["O", "1a", 0.3658, 0.8406, 0.6916], ["O", "1a", 0.3941, 0.3863, 0.3307], ["O", "1a", 0.4061, 0.9184, 0.3534], ["O", "1a", 0.4531, -0.003, 0.0111], ["O", "1a", 0.63, 0.6256, 0.1806], ["O", "1a", 0.6601, 0.1586, 0.8648], ["O", "1a", 0.6593, 0.6765, 0.8617], ["O", "1a", 0.7124, 0.6956, 0.5205], ["O", "1a", 0.7844, 0.2838, 0.683], ["O", "1a", 0.9218, 0.398, 0.3492], ["O", "1a", 0.9362, 0.9281, 0.3752]], "relaxed_in": "r²SCAN", "starting_structure": "a guess, made by putting other elements into another crystal's structure, and relaxing or resizing it with learned potentials"}, "ground_state": {"method": "r²SCAN", "program": "our DFT code", "energy_above_hull_meV_per_atom": 0, "magnetic_order": "none"}, "notes_on_the_results": {"notes": ["VASP then ran HSE06 on two of the defect's structures and on the perfect cell, with the atoms held. Those are the states that were stable in r²SCAN or might become so, and the hybrid hasn't tested any other charge. The valence-band top is the perfect cell's highest level, moved by r²SCAN's step from its k-point to the true top, and the gap of 0.7 eV is HSE06's by our DFT code. These values leave out spin–orbit coupling, which narrows the ground state's gap by 0.06 eV.", "As the Fermi level rises through the gap, the defect's charge seems to go from +1 to −1. (+1/−1) isn't settled: at a charge of 0, not every starting structure settled in the search for a distortion that traps its electron. Whatever that state's energy, the charges +1 and −1 cross 0.47 eV above the valence-band top and 0.19 eV below the conduction-band bottom, so the donor level is at least that deep. The charge of −1 may not be stable at all, since the state at a charge of 0 may lie lower.", "Counting from the valence-band top, the study from r²SCAN's energies, in the same gap, has (+1/−1) unsettled at 0.55 eV.", "At a charge of +1, it has 1 O at 0.97 Å. At a charge of −1, it has 1 O at 0.97 Å.", "At a charge of −1, HSE06 leaves a force of 0.9 eV/Å, net of any in the perfect cell, on an atom, so that state might gain up to some tenths of an eV by relaxing.", "Not every starting structure settled in the search for a distortion that traps an electron at a charge of +1, so a lower state at a charge of 0 may have been missed.", "The remaining notes are on the crystal's structure and ground state.", "In r²SCAN, a gap as narrow as this crystal's is often half the real one, or less."]}, "run_times": {"this_property": ["Our DFT code, r²SCAN single point (28 atoms, 24 k-points): 12 s on 16 vCPUs (AMD EPYC).", "Our DFT code, HSE06 single point with band energies (28 atoms, 32 k-points, bands at 4 k-points): 8.2 min on 32 vCPUs (AMD EPYC).", "Our DFT code, r²SCAN single point with band energies (28 atoms, 50 k-points, bands at 4 k-points): 29 s on 16 vCPUs (AMD EPYC).", "Our DFT code, r²SCAN DFPT Γ-point phonons, permittivity and Born charges with their ground state (28 atoms, 50 k-points, 147-point k-mesh for the density and further k-points of its own for the field's response): 24 min on 16 vCPUs (AMD EPYC).", "pydefect, finite-size charge corrections, 14 runs: 2 to 4 s each on 4 vCPUs (AMD EPYC), summing to 43 s.", "Its runs, timed or not, include those on the perfect crystal, and the semilocal search for the defect's structures."]}}